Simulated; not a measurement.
{"formula": "Na3Tl3SnO8", "space_group": "R-3m", "property": "electric field gradients and quadrupole couplings", "method": {"name": "r²SCAN", "program": "dft", "known_error": "In our tests on 74 crystals, 83 quadrupole couplings of various elements lay typically 10% from the measured ones, and within 25% four times in five, though small ones can be far off."}, "notes": ["The gradients are for atoms at rest. Vzz is the tensor's principal value of largest size. A coupling is the size of eQVzz/h, for the isotope's tabulated quadrupole moment Q (Stone, IAEA, INDC(NDS)-0833, 2021). A site's number counts its element's sites in the structure's order.", "Spin–orbit coupling is left out, which can move the gradients at and beside Tl and Sn. In our tests it moved some heavy elements' by next to nothing, and Bi's in Bi₂Se₃ by over half.", "We haven't compared a gradient at Tl with measurement, so the known error doesn't cover it.", "The remaining notes are on the crystal's structure and ground state.", "The gap of an oxide of Zn, Cd, In or tetravalent Sn in r²SCAN is often half the real one."], "values": {"sites": {"Na": {"Vzz_1e21_V_per_m2": -0.48, "asymmetry": 0.31, "Vzz_axis": "at 39° to its shortest bond (to O)", "isotope": "23Na", "quadrupole_coupling_size_MHz": 1.21, "highest_NQR_line_MHz": 0.617}, "Tl": {"Vzz_1e21_V_per_m2": 15.7, "asymmetry": 0.17}, "Sn": {"Vzz_1e21_V_per_m2": 4.04, "asymmetry": 0.0}, "O1": {"Vzz_1e21_V_per_m2": -2.1, "asymmetry": 0.0, "isotope": "17O", "quadrupole_coupling_size_MHz": 1.3, "highest_NQR_line_MHz": 0.389}, "O2": {"Vzz_1e21_V_per_m2": -3.68, "asymmetry": 0.7, "isotope": "17O", "quadrupole_coupling_size_MHz": 2.28, "highest_NQR_line_MHz": 0.633}}}, "structure": {"cell": {"a": 6.65, "c": 16.575}, "sites": [["Na", "9d", 0.5, 0, 0.5], ["Tl", "9e", 0.5, 0, 0], ["Sn", "3a", 0, 0, 0], ["O", "6c", 0, 0, 0.2598], ["O", "18h", 0.1517, 0.8483, 0.0694]], "relaxed_in": "r²SCAN", "starting_structure": "a calculated one from the Alexandria database"}, "ground_state": {"method": "r²SCAN", "program": "dft", "energy_above_hull_meV_per_atom": 22, "magnetic_order": "none"}, "run_times": {"this_property": ["r²SCAN single point with electric field gradients (15 atoms, 6×6×6 k-mesh): 16 s on 4 vCPUs (Intel Xeon)."]}}